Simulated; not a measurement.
{"formula": "HfTa6Mo2", "space_group": "C2/m", "property": "optical response and colour of a metal", "method": {"name": "r²SCAN", "program": "dft", "known_error": "In our tests on 21 metals, its reflectance near 633 nm missed the measured one by 4 percentage points in the median, but by 19 to 28 in copper, TiN and AuAl₂, and in an earlier test by 38 in VN."}, "notes": ["The spectrum is that of independent particles, without local fields or spin–orbit coupling. The free electrons' damping isn't calculated, but taken as 0.1 eV. The transitions between bands are smeared by 0.1 eV, and their lifetimes, which would smooth peaks and dips, are left out.", "A reflectance is a flat surface's at normal incidence, and the colour is that of its mirror reflection in daylight. They and ε are means over polarisations. The film is free-standing and has that mean ε, and the sunlight is AM1.5G. The sphere is far smaller than the wavelength, and a value for a range is a mean over photon energy. The dip is the lowest clear local minimum from 390 to 750 nm, and its place is only rough.", "The lowest plasmon is taken as the first energy at which ε₁ rises through zero with an ε₂ under 2, or under 5 if that zero is sharp. The strongest peak of energy loss can lie far higher. Over 8 eV ε₁ often grazes zero, so the plasmon can be many eV wide, and another zero could have counted. Its energy hasn't been tested against measurement."], "structure": {"cell": {"a": 10.448, "b": 3.252, "c": 9.979, "beta": 108.66}, "sites": [["Hf", "2a", 0, 0, 0], ["Ta", "4i", 0.0091, 0, 0.3324], ["Ta", "4i", 0.3212, 0, 0.1196], ["Ta", "4i", 0.3309, 0, 0.4357], ["Mo", "4i", 0.3311, 0, 0.7718]], "relaxed_in": "r²SCAN", "starting_structure": "a calculated one from the Alexandria database"}, "values": {"unscreened_plasma_energy_of_free_electrons_eV": 5.14, "least_unscreened_plasma_energy_over_polarisations_eV": 3.76, "polarisation_of_plasmon_and_onset": "in the direction in which the crystal conducts best", "lowest_plasmon_eV": 21.28, "interband_onset_eV": null, "reflectance_percent": {"450 nm": 49, "550 nm": 49, "633 nm": 53, "650 nm": 55}, "permittivity_at_633_nm": {"ε1": -1.6, "ε2": 17}, "dip_in_reflectance": {"wavelength_nm": 470, "reflectance_percent": 48}, "interband_ε2": {"0.5 eV": 104, "0.75 eV": 58, "1 eV": 35, "1.25 eV": 28, "1.5 eV": 23, "2 eV": 17, "3 eV": 19, "5 eV": 15}, "plasmonic_quality_−ε1/ε2_at_633_nm": 0.09, "colour_CIELAB": {"L*": 76, "a*": 2, "b*": 1, "C*": 3}, "sunlight_absorbed_by_an_opaque_piece_percent": 37, "daylight_through_a_10_nm_film_percent": 26, "width_of_hyperbolic_range_eV": 0.0, "absorption_of_a_small_sphere_in_water_um2_per_um3": {"400 to 700 nm": 13, "700 to 1350 nm": 4.9}, "mean_interband_ε2_from_800_to_2500_nm": 44}, "ground_state": {"method": "r²SCAN", "program": "dft", "energy_above_hull_meV_per_atom": 27, "magnetic_order": "none"}, "notes_on_the_results": {"notes": ["The free electrons' plasma energy is 5.14 eV (6.8 along b, 4.3 perpendicular to the ab plane and 3.8 along a). The plasmon is given for light polarised in the direction in which the crystal conducts best. That polarisation's ε₁ first rises through zero at 2.03 eV, but with an ε₂ of 17 that is too damped to count as a plasmon. The lowest zero that is sharp, or has little loss, is the plasmon at 21.28 eV.", "For light polarised in the direction in which the crystal conducts best, the ε₂ of the transitions between bands is already over 1 at 0.3 eV, the lowest energy that is looked at, so no onset is given. A clear window, in which it stays under 1 just above the plasmon, is looked for only where the plasmon lies under 5 eV.", "At 633 nm, depending on the polarisation, the reflectance runs from 52 to 55%, a contrast of 3 points.", "The absorption of a small sphere of it in water has no strong, clear peak between 0.5 and 5 eV, but rises to 34 μm² per μm³ by 5 eV. The sphere's plasmon needs ε₁ near −3.5 and a small ε₂.", "From 3.70 eV to 4.04 eV, ε₁ is negative for one polarisation and positive for another, and that is the widest of several such stretches. But to count as hyperbolic it has to be larger in size than ε₂ in both, and no such range is 0.05 eV wide. Within that stretch it comes nearest at 3.81 eV, where ε is −0.98 + 18i along b and 0.93 + 18i nearly perpendicular to the bc plane."]}, "run_times": {"this_property": ["r²SCAN single point with independent-particle optics (9 atoms, 432 k-points, 162 bands, k·p interpolation between the k-points): 66 s on 16 vCPUs (AMD EPYC)."]}}